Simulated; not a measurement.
{"formula": "HfZrFeCu", "space_group": "F-43m", "property": "Bader charges", "method": {"name": "r²SCAN, with Bader's analysis of the density", "program": "our DFT code", "known_error": "In our tests on over 100 crystals, our DFT code's and VASP's mean charges of an element differed by 0.01 e in the median, and by about 0.3 e at most, in perchlorates, where our DFT code's match a calculation with all the electrons."}, "notes": ["A Bader charge is not an oxidation state: in a salt it's usually smaller, and in an alloy it also counts how the atoms share the space.", "Our own script averages the atoms' charges, and gives any maximum of the density on a bond between two like atoms of a non-metal or metalloid to those atoms.", "Electrons between the atoms, as in an electride, count as an atom's unless the density has a maximum there.", "The values leave out spin–orbit coupling.", "The remaining notes are on the crystal's structure and ground state.", "r²SCAN puts the magnetic metals Cr, Fe and Co too low in energy beside many of their compounds, so one that has been made can seem unstable, most of all where that element is among its competing phases.", "r²SCAN can give a metal moments that are too large, or that the real one lacks, and can choose the wrong order."], "values": {"mean_charges_e": {"Hf": 1.24, "Zr": 1.3, "Fe": -1.38, "Cu": -1.16}, "mean_basin_volumes_Å3": {"Hf": 15.3, "Zr": 14.7, "Fe": 19.0, "Cu": 17.4}}, "structure": {"cell": {"a": 6.426}, "sites": [["Hf", "4a", 0, 0, 0], ["Zr", "4b", 0.5, 0.5, 0.5], ["Fe", "4c", 0.25, 0.25, 0.25], ["Cu", "4d", 0.75, 0.75, 0.75]], "relaxed_in": "r²SCAN", "starting_structure": "a calculated one from the Alexandria database"}, "ground_state": {"method": "r²SCAN", "program": "our DFT code", "energy_above_hull_meV_per_atom": 97, "magnetic_order": "ferrimagnetic"}, "run_times": {"this_property": ["Our DFT code, r²SCAN single point with Bader charges (4 atoms, 15×15×15 k-mesh, spin-polarised): 64 s on 4 vCPUs (AMD EPYC)."]}}